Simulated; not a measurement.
{"formula": "K2PbBe2F8", "space_group": "R-3m", "property": "Bader charges", "method": {"name": "r²SCAN, with Bader's analysis of the density", "program": "our DFT code", "known_error": "In our tests on over 100 crystals, our DFT code's and VASP's mean charges of an element differed by 0.01 e in the median, and by about 0.3 e at most, in perchlorates, where our DFT code's match a calculation with all the electrons."}, "notes": ["A Bader charge is not an oxidation state: in a salt it's usually smaller, and in an alloy it also counts how the atoms share the space.", "Our own script averages the atoms' charges, and gives any maximum of the density on a bond between two like atoms of a non-metal or metalloid to those atoms.", "The values leave out spin–orbit coupling.", "The remaining notes are on the crystal's structure and ground state.", "Without spin–orbit coupling, the gap in r²SCAN of a halide of Tl or Pb is typically about 10% too narrow.", "With spin–orbit coupling a gap in r²SCAN is usually too narrow, so it needn't be nearer the real one than the gap without."], "values": {"mean_charges_e": {"K": 0.9, "Pb": 1.66, "Be": 1.78, "F": -0.88}, "mean_basin_volumes_Å3": {"K": 17.2, "Pb": 20.6, "Be": 1.3, "F": 14.3}}, "structure": {"cell": {"a": 5.401, "c": 20.465}, "sites": [["K", "6c", 0, 0, 0.2025], ["Pb", "3a", 0, 0, 0], ["Be", "6c", 0, 0, 0.403], ["F", "6c", 0, 0, 0.3279], ["F", "18h", 0.1566, 0.8434, 0.5717]], "relaxed_in": "r²SCAN", "starting_structure": "a measured one from the Crystallography Open Database"}, "ground_state": {"method": "r²SCAN", "program": "our DFT code", "energy_above_hull_meV_per_atom": 0, "magnetic_order": "none"}, "run_times": {"this_property": ["Our DFT code, r²SCAN single point with Bader charges (13 atoms, 245 k-points): 13 s on 4 vCPUs (AMD EPYC)."]}}